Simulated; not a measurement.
{"material": "amorphous Mo₇₀Ni₃₀", "family": "amorphous metals", "design": {"base": "Mo", "second": "Ni", "second_percent": 30, "third": null, "third_percent": 0, "fourth": null, "fourth_percent": 0}, "nominal_atomic_percent": {"Mo": 70.0, "Ni": 30.0}, "method": "One cell of this glass, which learned potentials quenched from the melt and DFT then relaxed. One cell's values scatter about the glass's. So fast a quench leaves more disorder than a real glass has, and the composition may really crystallise or unmix. VASP then calculated the cells in r²SCAN at one k-point, without spin. A cell counts as relaxed if no force is over 0.15 eV/Å. For the moduli, our DFT code relaxed the atoms of this cell further, to a tolerance of 0.01 eV/Å, in r²SCAN at one k-point, at VASP's volume and with spin treated as in VASP. No atom moved by more than 0.02 Å. Our DFT code then relaxed the atoms again under each of six strains, at ±1%. A cell gives no moduli if an atom then moves by over 0.15 Å. One k-point is coarse for a metal, so a finer mesh could move the moduli either way. The moduli are Voigt's averages, an upper bound. Neighbours are counted within the mean of their solid-angle shells, and their means are over the atoms. The mean bond length averages each kind of bond's median. The formation energy is from the elements' crystals and molecules, whose runs had their own cutoff and k-meshes, with no correction.", "check_against_measurements": {"summary": "Against measurements on amorphous metals, this method's mean error, and its root-mean-square error in a change, were: density 3% high and 9% (31 cases); Young's modulus 9% low and 17% (58 cases, and 2 with no value). Over amorphous materials of all sorts, they were 1% high and 2% for 50 bond lengths, and 1% high and 13% for 53 coordination numbers. No formation energy or thermal conductivity was compared. Magnetisations were compared almost only for alloys rich in Fe, Co and Ni. The spins start parallel, so a dilute alloy can keep a moment here and really be no ferromagnet, as Co₄₅Y₅₅ did, with 0.12 T. Moduli for which DFT relaxed the atoms under strain, as here, weren't compared with measurements. In those that were, a learned potential proposed how the atoms shift, which relaxes them less fully, and so gives stiffer values. So this record's method is probably further below measured moduli, on average, than that comparison shows.", "properties": {"density": {"bar": "missed, with an error in a change of 9%, against a bar of 5.5% and 80% for predicting no change", "least_change_taken_as_resolved": "10%"}, "Young's modulus": {"bar": "unchecked", "least_change_taken_as_resolved": "22%"}}}, "atoms_in_the_cell": {"Mo": 70, "Ni": 30}, "density_g_per_cm3": 9.839, "youngs_modulus_gpa": 144.113, "mean_coordination": 12.5, "mean_bond_length_angstrom": 2.751, "formation_energy_ev_per_atom": 0.208, "bulk_modulus_gpa": 245.187, "shear_modulus_gpa": 51.394, "failures": [], "structure_from_the_learned_potential": {"cubic_cell_side_angstrom": 11.287, "positions_angstrom": {"Mo": [[6.785, 7.09, 4.128], [10.88, 1.873, 6.114], [2.06, 8.908, 5.248], [7.091, 3.932, 0.118], [8.763, 5.334, 9.918], [6.764, 2.928, 4.313], [2.893, 8.371, 2.823], [0.079, 4.883, 5.862], [3.837, 1.937, 8.138], [9.039, 7.369, 2.22], [1.577, 3.34, 7.269], [1.126, 10.813, 9.865], [3.434, 11.138, 4.111], [7.177, 4.827, 8.007], [10.096, 0.313, 10.963], [3.465, 10.78, 7.114], [6.038, 0.5, 0.517], [1.03, 9.219, 7.682], [2.252, 6.222, 6.697], [8.013, 7.858, 9.165], [2.622, 5.267, 11.076], [3.837, 7.515, 0.201], [4.151, 6.519, 4.893], [1.674, 2.998, 10.299], [6.868, 9.375, 2.31], [10.42, 4.135, 8.396], [6.214, 9.831, 7.539], [5.359, 0.714, 5.789], [5.288, 7.227, 2.216], [10.327, 10.39, 5.217], [6.011, 9.455, 10.688], [0.0, 8.36, 3.296], [10.717, 6.903, 8.446], [4.425, 10.015, 1.619], [11.119, 7.517, 5.842], [5.603, 5.61, 10.006], [9.634, 10.202, 2.772], [9.578, 5.076, 1.308], [3.189, 3.431, 1.909], [4.238, 2.794, 10.944], [3.673, 0.336, 10.496], [9.133, 9.094, 7.182], [10.327, 11.261, 7.945], [10.493, 3.224, 3.802], [8.11, 10.676, 9.338], [2.172, 4.145, 4.316], [1.393, 1.081, 0.732], [1.45, 1.716, 3.562], [6.216, 0.586, 3.313], [3.948, 8.207, 6.982], [5.06, 9.233, 4.529], [8.065, 0.638, 6.622], [8.824, 5.223, 4.148], [0.769, 4.001, 1.665], [8.558, 2.313, 8.577], [7.241, 6.813, 0.389], [8.582, 9.294, 0.281], [10.104, 2.943, 11.256], [8.323, 2.751, 2.13], [3.752, 4.339, 8.617], [3.609, 9.364, 9.47], [1.182, 10.595, 2.734], [5.956, 0.679, 8.807], [6.776, 7.602, 6.6], [7.558, 10.072, 4.942], [0.906, 6.937, 1.274], [4.238, 3.844, 5.977], [8.958, 6.183, 6.685], [1.198, 7.784, 10.11], [8.723, 3.403, 6.116]], "Ni": [[2.789, 1.768, 5.78], [6.361, 2.671, 6.972], [8.277, 0.391, 1.558], [1.512, 0.852, 7.757], [3.315, 6.791, 9.014], [8.895, 1.119, 4.15], [1.266, 11.245, 5.572], [4.224, 2.309, 3.941], [4.966, 5.06, 1.039], [10.546, 1.281, 2.137], [2.206, 9.557, 0.515], [0.011, 5.225, 10.676], [3.001, 5.852, 2.359], [3.849, 1.097, 1.845], [11.116, 9.309, 0.685], [9.012, 8.062, 4.681], [1.674, 6.632, 4.202], [9.982, 7.275, 11.025], [10.331, 9.234, 9.56], [4.94, 4.663, 3.521], [5.695, 2.823, 1.943], [4.955, 5.958, 7.293], [11.062, 5.73, 3.328], [7.851, 1.646, 10.775], [11.148, 1.921, 9.077], [5.479, 7.739, 8.947], [6.499, 5.051, 5.611], [7.055, 5.065, 2.412], [1.417, 5.3, 8.842], [6.073, 3.043, 9.325]]}}, "structure_relaxed_by_dft": {"cubic_cell_side_angstrom": 11.268, "positions_angstrom": {"Mo": [[6.818, 7.063, 4.027], [10.902, 1.897, 6.123], [2.08, 8.87, 5.245], [7.051, 3.925, 0.142], [8.74, 5.308, 9.905], [6.702, 2.919, 4.351], [2.918, 8.337, 2.825], [0.084, 4.838, 5.786], [3.853, 1.948, 8.143], [9.219, 7.424, 2.223], [1.604, 3.362, 7.286], [1.097, 10.768, 9.876], [3.43, 11.105, 4.137], [7.169, 4.828, 7.962], [10.02, 0.339, 10.867], [3.471, 10.779, 7.139], [5.999, 0.461, 0.568], [1.121, 9.224, 7.693], [2.322, 6.192, 6.672], [8.003, 7.793, 9.159], [2.621, 5.258, 11.01], [3.744, 7.509, 0.172], [4.192, 6.516, 4.859], [1.653, 2.983, 10.273], [6.996, 9.32, 2.346], [10.364, 4.129, 8.34], [6.198, 9.823, 7.519], [5.312, 0.778, 5.779], [5.249, 7.242, 2.151], [10.296, 10.401, 5.216], [6.013, 9.364, 10.703], [0.078, 8.34, 3.381], [10.704, 6.906, 8.403], [4.439, 10.002, 1.644], [11.108, 7.478, 5.852], [5.606, 5.659, 10.011], [9.643, 10.229, 2.769], [9.553, 5.06, 1.332], [3.132, 3.391, 1.861], [4.218, 2.83, 10.917], [3.609, 0.369, 10.48], [9.175, 9.041, 7.153], [10.303, 11.266, 7.936], [10.496, 3.214, 3.775], [8.1, 10.643, 9.298], [2.179, 4.114, 4.311], [1.348, 1.09, 0.73], [1.413, 1.669, 3.59], [6.201, 0.576, 3.296], [3.976, 8.228, 6.942], [5.063, 9.202, 4.485], [8.038, 0.637, 6.628], [8.833, 5.205, 4.119], [0.747, 4.003, 1.628], [8.569, 2.306, 8.625], [7.334, 6.81, 0.493], [8.598, 9.299, 0.27], [9.979, 2.953, 11.215], [8.279, 2.766, 2.16], [3.762, 4.395, 8.617], [3.632, 9.347, 9.461], [1.202, 10.537, 2.696], [5.895, 0.654, 8.89], [6.8, 7.635, 6.522], [7.549, 10.097, 4.918], [0.907, 6.966, 1.272], [4.29, 3.812, 5.989], [8.962, 6.155, 6.641], [1.183, 7.786, 10.091], [8.692, 3.338, 6.082]], "Ni": [[2.747, 1.78, 5.774], [6.373, 2.601, 7.054], [8.257, 0.412, 1.555], [1.519, 0.826, 7.779], [3.264, 6.839, 8.956], [8.852, 1.132, 4.137], [1.268, 11.185, 5.594], [4.172, 2.307, 3.929], [4.917, 5.026, 1.041], [10.514, 1.291, 2.083], [2.213, 9.562, 0.523], [0.012, 5.213, 10.679], [2.951, 5.81, 2.334], [3.723, 1.055, 1.86], [11.1, 9.337, 0.726], [8.98, 8.064, 4.649], [1.729, 6.578, 4.23], [9.978, 7.261, 11.0], [10.296, 9.207, 9.558], [4.877, 4.615, 3.512], [5.643, 2.752, 1.938], [4.992, 5.971, 7.24], [11.095, 5.716, 3.315], [7.73, 1.638, 10.772], [11.146, 1.937, 9.064], [5.481, 7.739, 8.881], [6.504, 5.097, 5.539], [6.961, 5.017, 2.466], [1.384, 5.316, 8.818], [6.074, 3.056, 9.348]]}}, "run_times": ["tight r²SCAN relaxation in our DFT code, 6 runs (100 atoms): 36 to 254 s each on 16 vCPUs (AMD EPYC, Intel Xeon).", "r²SCAN relaxations in our DFT code at a strain of each sign, 31 runs (100 atoms): 58 to 239 s each on 16 vCPUs (AMD EPYC, Intel Xeon)."]}